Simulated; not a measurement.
{"formula": "Sm3NiAlS7", "space_group": "P6_3", "property": "refractive index and optical absorption", "method": {"name": "r²SCAN by independent particles, moved to HSE06's gap, without excitons, local fields, phonons or spin–orbit coupling", "program": "our DFT code", "known_error": "We have no test on magnets or with 4f electrons held in the core, and in our tests on 54 other crystals with direct gaps over 1.2 eV, it missed the refractive index measured below the gap by 3% on average."}, "notes": ["In a magnet one shift for all transitions is crude, and those within an ion's own shell, which colour many such crystals, are missing. The 4f electrons of Sm are held in the core, so every transition from or to them is missing, and the real crystal can absorb light below these onsets.", "HSE06 can open a false gap in a magnetic chalcogenide, pnictide or intermetallic compound of V, Cr, Fe, Co or Ni that is really a metal, or make a real gap far too wide: in one of our tests three times the measured one.", "The onsets share the error of HSE06's gap. In our tests on 44 magnetic insulators of 3d metals, HSE06 missed the measured gap, mostly an edge of absorption, by 0.7 eV on average, and was usually too wide.", "Coordinates of k are in the reciprocal axes of the conventional cell.", "The remaining notes are on the crystal's structure and ground state.", "Sm is calculated as trivalent, with its 4f electrons held in the core, so their moment and levels are left out. Its PAW file is pslibrary's, regenerated with an added f projector that was set by agreement with VASP.", "Sm's empty 4f level may really lie below the conduction band, and narrow the gap.", "r²SCAN can choose the wrong magnetic order, or give one to a crystal that really has none."], "caution": "The crystal's structure or ground state is in some doubt; see the notes after the results.", "values": {"refractive_index_at_long_wavelengths": 2.46, "electronic_permittivity": 6.03, "refractive_index_at_589_nm": 2.58, "refractive_index_at_589_nm_by_polarisation": {"across c": 2.56, "along c": 2.61}, "birefringence_at_long_wavelengths": 0.024, "birefringence_at_589_nm": 0.049, "abbe_number": 14, "onset_of_direct_absorption_at_1_per_μm_eV": 3.01, "onset_above_band_gap_eV": 0.1, "onset_of_direct_absorption_at_10_per_μm_eV": 3.11, "direct_absorption_at_589_nm_per_μm": 0, "efficiency_of_an_ideal_solar_cell_0.5_μm_thick_by_direct_absorption_percent": 4.2}, "structure": {"cell": {"a": 9.74, "c": 6.185}, "sites": [["Sm", "6c", 0.1554, 0.3763, 0], ["Ni", "2a", 0, 0, 0.3268], ["Al", "2b", "1/3", "2/3", 0.4242], ["S", "2b", "1/3", "2/3", 0.784], ["S", "6c", 0.0976, 0.2287, 0.5879], ["S", "6c", 0.0922, 0.5691, 0.276]], "relaxed_in": "r²SCAN", "starting_structure": "a calculated one from the Materials Project"}, "ground_state": {"method": "r²SCAN", "program": "our DFT code", "energy_above_hull_meV_per_atom": 0, "magnetic_order_without_4f_moments": "antiferromagnetic"}, "notes_on_the_results": {"notes": ["Every transition is moved up by 1.30 eV, which makes the least direct gap 3.01 eV, as in HSE06. The band gap in HSE06 is 2.91 eV, and without phonons nothing is absorbed between the two.", "The transition across r²SCAN's least direct gap, at a point near k = (0.2, 0.07, 0.29), is weak: its Kane energy 2|p|²/m is 0.05 eV, as a mean over polarisations (0.02 across c and 0.10 along c). The first transition at that point whose mean Kane energy is 1 eV or more lies 2.58 eV higher. But absorption is strong just above that gap, so the transition across the least direct gap doesn't describe the edge.", "Up to 10 eV, the mean ε₂, smoothed, has peaks of 1.6 at 3.2 eV and 9.8 at 7.2 eV.", "Sunlight (AM1.5G) offers 2.4 mA/cm² above the band gap of 2.91 eV, of which a film 500 nm thick on a mirror, with no reflection at its front, absorbs 1.8 by direct transitions. With only the radiative loss of a perfect absorber with that gap, a film's efficiency would be 4.2%.", "The remaining notes are on the crystal's structure and ground state.", "Without a U, the gap in r²SCAN of a compound with moments on an open d shell can be several times too narrow."]}, "run_times": {"this_property": ["Our DFT code, HSE06 single point with band energies (24 atoms, 36 k-points, bands at 4 k-points, spin-polarised): 21 min on 16 vCPUs (AMD EPYC).", "Our DFT code, r²SCAN single point with independent-particle optics, 2 runs (24 atoms, 96 k-points, spin-polarised): 1.7 min (1 k-point for the optics, 79 empty bands) and 34 min (136 empty bands) on 16 vCPUs (AMD EPYC).", "Together these used 15 vCPU-hours."]}}